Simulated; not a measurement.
{"formula": "Fe3At8", "space_group": "C2/m", "property": "Mössbauer parameters", "of": {"nucleus": "57Fe"}, "method": {"name": "r²SCAN+rVV10", "program": "dft"}, "notes": ["The parameters are for atoms at rest. Velocities are for the γ ray of 14.41 keV. The splitting has the sign of eQVzz, for the excited level's tabulated quadrupole moment Q of +160 mb (Stone, IAEA, INDC(NDS)-0833, 2021). A site's number counts its element's sites in the structure's order.", "The isomer shift is against α-iron, at room temperature, from the density at the nucleus by a straight line that is fitted to the measured shifts of 37 sites. A negative field opposes the moment. The field isn't given as a value for a crystal with a gap, or with O, S, F, Cl or Br, since in high-spin iron(III) salts the functional gives only about 55% of the measured one, and in high-spin iron(II) salts the orbital and dipolar parts, which are left out, can cancel most of it.", "Spin–orbit coupling is left out, which can move the gradients at and beside At. In our tests it moved some heavy elements' by next to nothing, and Bi's in Bi₂Se₃ by over half.", "The gradients are those of the magnetic state, whose order, uneven filling of the orbitals or slight distortion can give a site a gradient or an asymmetry that the structure's symmetry forbids.", "The remaining notes are on the crystal's structure and ground state.", "Nearly all the compounds of At from which the hull is built are copies of like elements' compounds, so a missing competing phase is likelier than usual.", "The ground state's band edges weren't searched for again with spin–orbit coupling, so its gap with that may be too wide. The ground state's two gaps alone don't show whether spin–orbit coupling has inverted the bands.", "Without a U, the gap in r²SCAN+rVV10 of a compound with moments on an open d shell can be several times too narrow.", "With spin–orbit coupling a gap in r²SCAN+rVV10 is usually too narrow, unless the bands are inverted, so it needn't be nearer the real one than the gap without.", "r²SCAN+rVV10 can choose the wrong magnetic order, or give one to a crystal that really has none."], "values": {"sites": {"Fe1": {"isomer_shift_mm_per_s": 0.78, "quadrupole_splitting_mm_per_s": 2.23, "Vzz_1e21_V_per_m2": 13.3, "asymmetry": 0.21, "Vzz_axis": "at 77° to its shortest bond (to At)", "contact_hyperfine_field_T": null, "spin_moment_in_atomic_sphere_μB": 3.58}, "Fe2": {"isomer_shift_mm_per_s": 0.36, "quadrupole_splitting_mm_per_s": 0.26, "Vzz_1e21_V_per_m2": 1.59, "asymmetry": 0.05, "Vzz_axis": "at 89° to its shortest bond (to At)", "contact_hyperfine_field_T": null, "spin_moment_in_atomic_sphere_μB": 3.6}}, "mean_isomer_shift_mm_per_s": 0.5}, "structure": {"cell": {"a": 14.423, "b": 8.74, "c": 6.86, "beta": 90.92}, "sites": [["Fe", "2a", 0, 0, 0], ["Fe", "4i", 0.1679, 0, 0.6257], ["At", "4i", 0.1697, 0, 0.2389], ["At", "4i", 0.3408, 0, 0.7333], ["At", "8j", 0.0797, 0.2418, 0.7647]], "relaxed_in": "r²SCAN+rVV10", "starting_structure": "a guess, made by putting other elements into another crystal's structure, with its cell estimated from like compounds, by learned potentials and a fit to DFT's volumes"}, "ground_state": {"method": "r²SCAN+rVV10", "program": "dft", "energy_above_hull_meV_per_atom": 12, "magnetic_order": "antiferromagnetic"}, "notes_on_the_results": {"notes": ["At Fe1 the calculation gives a contact hyperfine field of −12.8 T.", "At Fe2 the calculation gives a contact hyperfine field of −10.2 T.", "By Löwdin's projections, Fe1's d orbitals hold 6.42 electrons, and dxy + dx²−y² − (dxz + dyz)/2 − dz² is +0.60, with z along the axis of Vzz; Fe2's d orbitals hold 6.35 electrons, and dxy + dx²−y² − (dxz + dyz)/2 − dz² is +0.05, with z along the axis of Vzz. These counts move charge from anions to cations, so they compare only between sites with like neighbours, and to about 0.03 electron. A positive imbalance makes Vzz more positive, but uneven p orbitals, which aren't counted, often outweigh it.", "The remaining notes are on the crystal's structure and ground state.", "r²SCAN puts the magnetic metals Cr, Fe and Co too low in energy beside many of their compounds, so one that has been made can seem unstable, most of all where that element is among its competing phases. Spin–orbit coupling, left out unless a result names it, is strong in At. In our r²SCAN tests it raised four astatides' formation energies by 0.2 eV per At atom, lowered KAtF₄'s by as much, and narrowed the astatides' gaps by up to 0.9 eV."]}, "run_times": {"this_property": ["r²SCAN+rVV10 single point with electric field gradients (22 atoms, 45 k-points, spin-polarised): 84 s on 16 vCPUs (Intel Xeon).", "r²SCAN+rVV10 single point (22 atoms, 45 k-points, spin-polarised): 1.7 min on 16 vCPUs (Intel Xeon).", "Together these used 50 vCPU-minutes."]}}